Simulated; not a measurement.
{"formula": "LiNbO3", "space_group": "R-3", "property": "point defect", "of": {"defect": "O vacancy"}, "method": {"name": "r²SCAN supercell at one k-point, searched from several starting structures in PBEsol, relaxed in VASP, given its energies by single points in our DFT code, corrected for its size, and set against HSE06's band edges", "program": "VASP 6.6.1 for the supercells' structures, with our DFT code for their energies, our DFT code for the band edges and the permittivity, and pydefect 0.10.1 for the correction", "known_error": "Seven anion vacancies' levels were 0.6 eV from measured ones on average; formation energies were 0.5 eV off for Schottky and Frenkel pairs, nearly all in halides, and a like calculation of neutral oxygen vacancies was 0.8 eV off. All those tests but the oxygen vacancies' had VASP's energies for the supercells, and not our DFT code's. The cells weren't relaxed again in our DFT code, which would usually change the energies only slightly. A capture's relaxation and emission peak are more sensitive to that."}, "notes": ["Charges from +2 to −2 were calculated, in a supercell of 80 atoms whose images lie 10.4 Å apart. There, at one mean-value k-point, away from Γ, VASP relaxed eleven defect structures with PBEsol, and then, with r²SCAN, the best at each charge that the defect held. A relaxation stops, often at its first step in the second functional, once it is predicted to gain under 4 meV more in the first or 8 meV in the second, and that gain is counted. One that runs out of steps may have up to 50 meV left. The size correction (after Kumagai and Oba) uses a static permittivity of 11 to 27 by axis.", "The remaining notes are on the crystal's structure and ground state.", "A real form can lie above another if it is made at high pressure or temperature. DFT can also misrank two forms, as r²SCAN puts rutile above anatase, and hcp Co above bcc.", "In a wide-gap oxide of Ti, V, Nb, Ta, Mo or W, the gap in r²SCAN is typically 0 to 15% below the measured edge of absorption, by our tests."], "caution": "Some of these results are doubtful; see the notes after them.", "structure": {"cell": {"a": 5.209, "c": 14.218}, "sites": [["Li", "6c", 0, 0, 0.1432], ["Nb", "6c", 0, 0, 0.3562], ["O", "18f", 0.0289, 0.3173, 0.2556]], "relaxed_in": "r²SCAN", "starting_structure": "a measured one from the Crystallography Open Database"}, "values": {"host_band_gap_eV": 5.5, "stable_charges": [2, 1, 0, -1, -2], "further_charges_may_be_stable": true, "transition_levels": [{"charges": "+2/+1", "above_valence_band_eV": 4.08, "below_conduction_band_eV": 1.42}, {"charges": "+1/0", "above_valence_band_eV": 4.16, "below_conduction_band_eV": 1.34}, {"charges": "0/-1", "above_valence_band_eV": null, "below_conduction_band_eV": null}, {"charges": "-1/-2", "above_valence_band_eV": null, "below_conduction_band_eV": null}], "formation_energy_with_fermi_level_at_valence_band_top_eV": {"+2": -5.86, "+1": -1.78, "0": 2.38, "-1": null, "-2": null}, "formation_energy_with_fermi_level_in_mid_gap_eV": -0.36, "growth_for_these_energies": {"favours_the_defect": "most", "chemical_potentials_from_elements_at_0_K_eV": {"O": -3.42}, "in_equilibrium_with": ["solid Li₃NbO₄ from the Materials Project", "solid LiNb₃O₈ from the Materials Project", "solid LiNbO₂ from the Materials Project"]}, "opposite_growth": {"chemical_potentials_from_elements_at_0_K_eV": {"O": -1.14}, "in_equilibrium_with": ["solid Li₃NbO₄ from the Materials Project", "solid LiNb₃O₈ from the Materials Project", "solid Li₁₇Nb₁₈O₅₄ from the Materials Project"], "adds_to_formation_energy_eV": 2.28}, "unpaired_electrons": {"+2": 0, "+1": 1, "0": 0, "-1": 1, "-2": 0}, "capture_of_a_carrier": {"charge_before": 1, "captures": "hole", "zero_phonon_line_eV": 4.08, "relaxation_energy_eV": 1.44, "mean_phonon_energy_meV": 52, "huang_rhys_factor": 27.5, "classical_barrier_to_nonradiative_capture_eV": 1.21, "emission_peak_if_radiative_eV": 2.64, "emission_width_at_300_K_eV": 0.74}}, "ground_state": {"method": "r²SCAN", "program": "our DFT code", "energy_above_hull_meV_per_atom": 31, "magnetic_order": "none"}, "notes_on_the_results": {"notes": ["Aligned by the mean electrostatic potential, HSE06's valence-band top lies 0.72 eV below r²SCAN's, and its conduction-band bottom 0.42 eV above r²SCAN's, whose gap is 4.36 eV with the supercell's settings. Unless it is said below, a deep level stays put while those edges move, so its depth changes by that edge's shift.", "The formation energies and levels are from single points in our DFT code with r²SCAN, at the same k-point, on the structures that VASP relaxed: the perfect cell's and the defect's at charges of +2, +1, 0, −1 and −2. The elements' energies are our DFT code's too, as the chemical potentials are. The structures, the spins, the orbitals that decide which states count and the relaxation that follows a capture are VASP's. So are r²SCAN's own gap and band edges above, and the energy by which the perfect crystal traps a carrier, which therefore compares only roughly with the energies here.", "It isn't clear whether one of its orbitals shifts with a band edge from r²SCAN to HSE06, which leaves its acceptor level (between 4.89 and 5.30 eV above the valence-band top) and its level (−1/−2) unsettled.", "At a charge of +2, its 2 nearest Nb (at first 1.88 to 2.13 Å away) move by 0.2 to 0.5 Å outwards, and its 2 nearest Li (at first 2.14 to 2.25 Å away) move about 0.3 Å outwards. At a charge of +1, with one unpaired electron and 73% of the atoms' spin on two Nb, its 2 nearest Nb (at first 1.88 to 2.13 Å away) move about 0.15 Å outwards, and its 2 nearest Li (at first 2.14 to 2.25 Å away) move about 0.25 Å outwards. At a charge of 0, its 2 nearest Nb (at first 1.88 to 2.13 Å away) move about 0.05 Å outwards, and its 2 nearest Li (at first 2.14 to 2.25 Å away) move by 0.1 to 0.3 Å outwards. At a charge of −1, with one unpaired electron and 79% of the atoms' spin on two Nb, its 2 nearest Nb (at first 1.88 to 2.13 Å away) move about 0.05 Å outwards, and its 2 nearest Li (at first 2.14 to 2.25 Å away) move by 0.1 to 0.3 Å outwards. At a charge of −2, its 2 nearest Nb (at first 1.88 to 2.13 Å away) move by up to 0.2 Å outwards and 0.1 Å inwards, and its 2 nearest Li (at first 2.14 to 2.25 Å away) move by 0.1 to 0.3 Å outwards.", "These energies put the crystal 4 meV per atom above its competing phases of other formulas, which is within the functional's error, so it is taken as level with them, which narrows the chemical potentials' range or fixes them.", "At a charge of +1 the defect can capture a hole from the valence-band top, which frees 4.08 eV. The atoms then move, by 4.4 amu^½ Å in mass-weighted distance, and give 1.44 eV to phonons, so the emission peaks at 2.64 eV. Of that relaxation, 0.39 eV is the correction for the cell's size, mostly for the ions' polarisation beyond it. The motion and its forces are only those within the cell. By the forces that set off that motion, the phonons' mean energy is 52 meV, and so the Huang–Rhys factor is 27. That makes the band 0.65 eV wide at half its height in the cold, and 0.74 eV at 300 K. The two states' parabolas cross 1.2 eV up, which is the classical barrier to capture without light. Any error in HSE06's gap passes into these energies. Stiff modes rule the phonons' mean energy, so the Huang–Rhys factor is a lower bound. The hole is taken from its band's edge, though by this method it first traps itself in this crystal, by 0.77 eV, which would lower the zero-phonon line by as much. In our tests in GaN, this method's emission peaks were 0.15 to 0.9 eV too low.", "These numbers aren't settled, and are only for information. With the Fermi level at the valence-band top, the formation energy came out at 7.26 eV at a charge of −1 and 12.23 eV at −2. Counted from the valence-band top, the runs put the level (0/−1) at 4.89 eV and the level (−1/−2) at 4.96 eV.", "O₂ is taken as no richer than at 1000 K and 1 bar, and all else is at 0 K. With the Fermi level less than 2.93 eV above the valence-band top its energy is below zero, so it would form until it had pushed the Fermi level back.", "The charge +1 is stable by only 0.04 eV, which is within this method's error, so it may not be stable at all. In such a compound of Nb, HSE06's gap may be too wide as well as too narrow, and the levels' depths err with it. The edges' error also passes into the formation energies of charged states, and of those with a shallow or localised carrier.", "The remaining notes are on the crystal's structure and ground state.", "The crystal lies 31 meV per atom above another structure of this formula, a measured one (COD 2101175) in space group R3c."]}, "run_times": {"this_property": ["Our DFT code, r²SCAN single point, 7 runs: from 4 s (10 atoms, 98 k-points) to 78 s (79 atoms, 1 k-point, spin-polarised, charged cell) on 4 vCPUs, summing to 4.3 min.", "Our DFT code, HSE06 single point with band energies (10 atoms, 4×4×4 k-mesh, bands at 3 k-points): 20 s on 16 vCPUs (AMD EPYC).", "Our DFT code, r²SCAN single point with band energies (10 atoms, 196 k-points, bands at 4 k-points): 6 s on 4 vCPUs (AMD EPYC).", "Our DFT code, r²SCAN DFPT Γ-point phonons, permittivity and Born charges with their ground state (10 atoms, 98 k-points, further k-points of its own for the field's response): 13 s on 16 vCPUs (AMD EPYC).", "pydefect, finite-size charge corrections, 15 runs: 2 s each on 4 vCPUs, summing to 30 s.", "Its runs, timed or not, include those on the perfect crystal, and any on an element, but not those behind its hull of competing phases."]}}